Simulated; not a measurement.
{"material": "amorphous HfO₂", "defect": "Rh in place of Hf", "method": "These results are calculated by density functional theory, in the hybrid HSE06 unless a key names another functional. The film is modelled by 6 periodic cells, with no surface, which were chosen from 12 for a low energy and a wide gap. First the learned potential PET-MAD-S 1.6 quenched them from the melt at about 70 K/ps, with springs to keep hot anions from pairing. r²SCAN then aged each by keeping whichever of over 100 local disturbances lowered it, and r²SCAN+rVV10 relaxed it to zero stress. Plain r²SCAN then relaxed its atoms once more. Each site is a random Hf atom of a cell. The film only relaxes about the defect, and isn't melted or annealed with it, so an impurity that was there during growth may be bonded otherwise. Our plane-wave PAW DFT code relaxed each charge at fixed volume and spin, first in r²SCAN (500 eV) from distorted starts and from the neighbouring charges' structures, and then in HSE06 (450 eV) from the best of those, at Γ. Spin–orbit coupling and zero-point motion are left out. Charged cells have Kumagai and Oba's correction, and vertical levels that of Gake et al., both in our own code, with the film's dielectric constants from perturbation theory in r²SCAN, at Γ in one to three of its cells.", "known_error": "In our tests, mostly on vacancies, H and main-group guests in oxides and nitrides, a site's thermodynamic level in HSE06 moved by 0.05 eV in VASP at the same structures (root mean square), by 0.2 in a cell four times as large, and by 0.2 with 60% more starts, which moved a mean of six sites by 0.1. Most hardly moved, and a few by 1 eV or more. Those starts moved HSE06's vertical levels by 0.4 eV, and formation energies in both HSE06 and r²SCAN by 0.2, apart from two sites in Si₃N₄. Where we compared them, HSE06's gaps of such cells lay from about 1.5 eV under measured ones (SiO₂ and AlN) to about 1 over (Nb₂O₅), so whether a level near an edge is in a real film's gap isn't settled.", "check_against_measurements": "In HSE06, eleven vertical levels in amorphous oxides were 0.9 eV from measured absorption, photoemission and detrapping energies (root mean square), which misses our bar of 0.6, though an absorption also has the attraction that these leave out. The error in a change was 1.2 eV, against 2.1 for predicting none. HSE06's thermodynamic levels in two silicate glasses failed against redox potentials in melts: under 80% of pairs were in order, and changes were worse than predicting none. A melt compensates each charge and these cells don't, and the errors follow the defect's charge, by about 1 eV for each unit.", "definitions": "A level is the Fermi level at which two relaxed charges are equal in energy, whatever barrier lies between them. A vertical level keeps the atoms of its first charge, and has no attraction between electron and hole. Each method's edges are its own highest filled and lowest empty levels of the same cell with nothing added. They can be tail states, and they and the film's own traps can lie on the miscoordinated atoms that a fast quench leaves. U is the level at which a charge gains an electron less that at which it loses one. It is given only at sites where every carrier is on or beside the defect, and the spin on the Rh changes in both steps with no bond between anions made or broken, so its mean needn't be the difference of the mean levels. A carrier counts as spread if under about half of it lies in a sphere of 15 atoms' volume. So small a cell can't hold a shallow, hydrogen-like state. A state with no unpaired electron is spin-restricted. Each method has its own state of each charge, which is the lowest that it found, except that one with a spread carrier has to be 0.7 eV lower to count, and one with a carrier trapped elsewhere 0.5 eV. Charges that weren't tried can be lower, as the film itself can trap further carriers. A bond is any contact within 0.45 Å of the covalent radii's sum that no third atom bridges at over 80°. Formation energies have the Fermi level at the method's own valence edge, and exchange atoms with fcc Rh and hcp Hf. They leave out what the glass itself gained, where undoing the defect shows a gain. If the Rh held all the change, its formal valence would be the charge plus 4. An atom's spin or share is that in its Voronoi cell.", "charges_tried": ["+1", "0", "−1", "−2", "−3"], "site": "4 of 6", "place_angstrom": [1.25, 0.03, 1.23], "bonds_of_the_Hf_that_was_there_in_r2scan": "O at 1.99, O at 1.99, O at 2.01, O at 2.03, O at 2.30, O at 2.32 Å", "the_host_cells_atoms_by_number_of_bonds_in_r2scan": {"Hf": {"5": 1, "6": 12, "7": 23}, "O": {"2": 1, "3": 48, "4": 23}}, "structure_before_relaxing_made_from_the_r2scan_host": {"lattice_angstrom": [[10.731, 0.354, -0.204], [0.352, 11.184, -0.263], [-0.196, -0.263, 11.079]], "positions_angstrom": {"Hf1": [8.15, 4.39, 10.36], "Hf2": [6.52, 8.17, 0.96], "Hf3": [5.05, 9.75, 4.28], "Hf4": [5.68, 4.62, 1.51], "Hf5": [9.13, 2.59, 6.93], "Hf6": [9.93, 0.0, 9.22], "Hf7": [9.82, 0.9, 3.98], "Hf8": [9.76, 9.43, 1.29], "Hf9": [4.0, 7.22, 2.78], "Hf10": [4.37, 0.43, 7.4], "Hf11": [1.1, 4.89, 3.71], "Hf12": [6.21, 9.71, 9.57], "Hf13": [2.88, 9.16, 7.96], "Hf14": [6.88, 1.65, 9.15], "Hf15": [8.8, 4.62, 2.67], "Hf16": [0.75, 5.02, 8.54], "Hf17": [2.84, 2.95, 1.49], "Hf18": [4.22, 3.53, 9.6], "Hf19": [8.93, 1.56, 1.19], "Hf20": [5.09, 0.73, 1.25], "Hf21": [7.72, 10.66, 6.11], "Hf22": [0.79, 6.07, 0.69], "Hf23": [3.02, 6.62, 5.92], "Hf24": [1.5, 8.84, 3.81], "Hf25": [3.48, 6.77, 10.52], "Hf26": [1.32, 0.41, 6.57], "Hf27": [8.81, 7.66, 9.38], "Hf28": [3.44, 3.35, 5.3], "Hf29": [8.58, 8.11, 4.08], "Hf30": [6.67, 1.88, 3.67], "Hf31": [6.2, 4.93, 4.94], "Hf32": [9.03, 5.56, 6.01], "Hf33": [10.7, 8.42, 6.75], "Hf34": [1.67, 1.64, 9.66], "Hf35": [5.88, 6.75, 8.15], "O36": [5.63, 9.95, 0.49], "O37": [5.1, 6.67, 1.01], "O38": [7.47, 6.11, 9.5], "O39": [10.81, 1.42, 2.28], "O40": [2.19, 3.48, 8.79], "O41": [7.95, 0.95, 5.09], "O42": [9.07, 11.05, 2.36], "O43": [10.54, 1.93, 5.62], "O44": [8.76, 2.49, 3.21], "O45": [7.03, 6.04, 6.59], "O46": [2.13, 6.72, 3.82], "O47": [0.91, 9.97, 7.49], "O48": [4.83, 2.74, 2.04], "O49": [7.5, 5.55, 1.09], "O50": [7.88, 6.13, 4.14], "O51": [3.53, 10.28, 5.97], "O52": [2.49, 0.38, 8.3], "O53": [5.38, 7.78, 9.98], "O54": [5.5, 0.1, 5.78], "O55": [1.67, 4.58, 1.75], "O56": [1.22, 2.21, 0.44], "O57": [6.34, -0.13, 8.14], "O58": [2.55, 7.16, 1.2], "O59": [5.06, 2.26, 8.2], "O60": [8.18, 8.28, 2.1], "O61": [4.12, 7.58, 7.42], "O62": [6.98, 1.55, 1.65], "O63": [10.22, 4.3, 7.11], "O64": [2.44, 3.2, 3.6], "O65": [2.91, 1.73, 6.24], "O66": [9.73, 9.28, 8.5], "O67": [1.78, 5.71, 10.11], "O68": [10.23, 11.03, 0.0], "O69": [3.05, 0.75, 1.72], "O70": [9.72, 6.76, 7.74], "O71": [7.91, 3.78, 5.74], "O72": [10.1, 5.19, 10.02], "O73": [3.5, 1.85, 10.62], "O74": [8.49, 0.78, 7.7], "O75": [9.36, 9.54, 5.64], "O76": [4.84, 5.41, 3.28], "O77": [4.58, 10.01, 8.48], "O78": [1.73, 8.3, 5.84], "O79": [1.09, 10.66, 4.57], "O80": [3.34, 9.27, 3.18], "O81": [6.86, 3.97, 3.11], "O82": [3.91, 4.5, 0.41], "O83": [5.89, 0.49, 10.49], "O84": [5.64, 8.46, 2.71], "O85": [1.08, 9.51, 1.84], "O86": [5.39, 2.95, 4.89], "O87": [10.1, 4.61, 4.29], "O88": [6.19, 3.38, 10.49], "O89": [7.15, 8.39, 8.21], "O90": [10.33, 7.99, -0.09], "O91": [2.65, 8.36, 9.71], "O92": [4.42, 7.64, 4.81], "O93": [6.98, 9.12, 4.89], "O94": [10.78, 1.75, 8.21], "O95": [1.06, -0.29, 10.27], "O96": [4.49, 5.06, 6.08], "O97": [8.91, 12.51, 9.95], "O98": [8.02, 9.16, -0.31], "O99": [4.52, 5.47, 9.13], "O100": [-0.42, 8.39, 3.39], "O101": [1.52, 6.6, 7.56], "O102": [5.43, 0.21, 3.24], "O103": [2.0, 4.79, 5.6], "O104": [8.94, 3.34, 11.97], "O105": [10.29, 6.02, 2.15], "O106": [8.04, 3.32, 8.59], "O107": [10.03, 7.14, 5.25], "Rh108": [1.25, 0.03, 1.23]}}, "gap_in_hse06_ev": 5.55, "gap_in_r2scan_ev": 4.42, "levels": [{"charges": "+1/0", "above_valence_edge_in_hse06_ev": 1.31, "below_conduction_edge_in_hse06_ev": 4.24, "above_valence_edge_in_r2scan_ev": 0.92}, {"charges": "0/−1", "above_valence_edge_in_hse06_ev": 2.25, "below_conduction_edge_in_hse06_ev": 3.3, "above_valence_edge_in_r2scan_ev": 1.69}, {"charges": "−1/−2", "above_valence_edge_in_hse06_ev": 3.47, "below_conduction_edge_in_hse06_ev": 2.08, "above_valence_edge_in_r2scan_ev": 2.66}, {"charges": "−2/−3", "above_valence_edge_in_hse06_ev": 3.35, "below_conduction_edge_in_hse06_ev": 2.2, "above_valence_edge_in_r2scan_ev": 2.62}, {"charges": "−1/−3", "above_valence_edge_in_hse06_ev": 3.41, "below_conduction_edge_in_hse06_ev": 2.14, "above_valence_edge_in_r2scan_ev": 2.64}], "vertical_levels": [{"from_charge": "+1", "to_charge": "0", "above_valence_edge_in_hse06_ev": 2.19, "below_conduction_edge_in_hse06_ev": 3.36}, {"from_charge": "0", "to_charge": "+1", "above_valence_edge_in_hse06_ev": 0.49, "below_conduction_edge_in_hse06_ev": 5.06}, {"from_charge": "0", "to_charge": "−1", "above_valence_edge_in_hse06_ev": 3.29, "below_conduction_edge_in_hse06_ev": 2.26}, {"from_charge": "−1", "to_charge": "0", "above_valence_edge_in_hse06_ev": 1.18, "below_conduction_edge_in_hse06_ev": 4.37}, {"from_charge": "−1", "to_charge": "−2", "above_valence_edge_in_hse06_ev": 5.58, "below_conduction_edge_in_hse06_ev": -0.03, "notes_on_hse06": ["Here it lies within the conduction band."]}, {"from_charge": "−2", "to_charge": "−1", "above_valence_edge_in_hse06_ev": 1.26, "below_conduction_edge_in_hse06_ev": 4.29}, {"from_charge": "−2", "to_charge": "−3", "above_valence_edge_in_hse06_ev": 4.88, "below_conduction_edge_in_hse06_ev": 0.67}, {"from_charge": "−3", "to_charge": "−2", "above_valence_edge_in_hse06_ev": 2.32, "below_conduction_edge_in_hse06_ev": 3.23}], "u_by_charge_in_hse06_ev": {"0": 0.93, "−1": 1.23, "−2": -0.12}, "states_in_hse06": [{"charge": "+1", "unpaired_electrons": 2, "carriers": "on or beside the defect", "lowest_of_the_charges_tried_at_fermi_levels": "below 1.31 eV", "formation_energy_in_r2scan_ev": 8.63, "correction_included_in_hse06_ev": -0.05, "bonds_of_the_added_Rh": "O at 1.88, O at 1.92, O at 1.92, O at 1.95, O at 2.05, O at 2.08 Å", "atoms_with_most_spin": [{"atom": "Rh108", "spin": 1.01}, {"atom": "O85", "spin": 0.31, "from_the_added_atom_angstrom": 1.9, "bonds": "Rh at 1.88, Hf at 2.23, Hf at 2.25 Å"}, {"atom": "O69", "spin": 0.27, "from_the_added_atom_angstrom": 1.9, "bonds": "Rh at 1.92, Hf at 2.23, Hf at 2.23 Å"}, {"atom": "O95", "spin": 0.2, "from_the_added_atom_angstrom": 1.9, "bonds": "Rh at 1.95, Hf at 2.14, Hf at 2.14 Å"}], "other_minima": [{"uncorrected_energy_over_this_in_hse06_ev": 0.15, "unpaired_electrons": 0}], "unpaired_electrons_tried_in_either_method": [0, 2, 4], "starts": {"HSE06": 6, "r²SCAN": 12}, "largest_force_ev_per_angstrom": 0.008, "relaxed_positions_of_atoms_that_moved_over_0.15_angstrom": {"O69": [2.85, 0.72, 1.68], "O85": [1.13, 9.75, 1.8], "O100": [-0.32, 8.37, 3.27], "Rh108": [1.09, 0.19, 1.17]}}, {"charge": "0", "unpaired_electrons": 1, "carriers": "on or beside the defect", "lowest_of_the_charges_tried_at_fermi_levels": "above 1.31 eV and below 2.25 eV", "formation_energy_in_r2scan_ev": 9.55, "bonds_of_the_added_Rh": "O at 1.94, O at 1.96, O at 1.97, O at 2.02, O at 2.05, O at 2.08 Å", "atoms_with_most_spin": [{"atom": "Rh108", "spin": 0.67}, {"atom": "O95", "spin": 0.16, "from_the_added_atom_angstrom": 2.0, "bonds": "Rh at 1.96, Hf at 2.09, Hf at 2.12 Å"}], "unpaired_electrons_tried_in_either_method": [1, 3, 5], "starts": {"HSE06": 1, "r²SCAN": 11}, "largest_force_ev_per_angstrom": 0.012, "relaxed_positions_of_atoms_that_moved_over_0.15_angstrom": {"O85": [1.11, 9.69, 1.84], "Rh108": [1.07, 0.2, 1.15]}}, {"charge": "−1", "unpaired_electrons": 0, "carriers": "on or beside the defect", "lowest_of_the_charges_tried_at_fermi_levels": "above 2.25 eV and below 3.41 eV", "formation_energy_in_r2scan_ev": 11.24, "correction_included_in_hse06_ev": 0.22, "bonds_of_the_added_Rh": "O at 1.99, O at 2.04, O at 2.04, O at 2.05, O at 2.09, O at 2.14 Å", "other_minima": [{"uncorrected_energy_over_this_in_hse06_ev": 0.28, "unpaired_electrons": 0}, {"uncorrected_energy_over_this_in_hse06_ev": 0.71, "unpaired_electrons": 2}], "unpaired_electrons_tried_in_either_method": [0, 2, 4], "starts": {"HSE06": 3, "r²SCAN": 18}, "largest_force_ev_per_angstrom": 0.018, "relaxed_positions_of_atoms_that_moved_over_0.15_angstrom": {"Hf13": [2.72, 9.34, 8.43], "Hf24": [1.54, 8.83, 3.59], "Hf26": [1.49, 0.25, 6.36], "O43": [10.57, 1.77, 5.71], "O51": [3.6, 10.31, 5.83], "O55": [1.53, 4.46, 1.71], "O56": [1.13, 2.1, 0.37], "O61": [4.02, 7.69, 7.53], "O78": [1.62, 8.28, 5.64], "O79": [1.14, 10.62, 4.39], "O91": [2.65, 8.3, 10.0], "O94": [10.62, 1.86, 8.45], "O95": [1.19, -0.48, 10.09], "Rh108": [1.07, 0.18, 1.09]}}, {"charge": "−2", "unpaired_electrons": 3, "carriers": "on or beside the defect", "formation_energy_in_r2scan_ev": 13.9, "correction_included_in_hse06_ev": 0.52, "bonds_of_the_added_Rh": "O at 2.07, O at 2.10, O at 2.18, O at 2.21 Å", "atoms_with_most_spin": [{"atom": "Rh108", "spin": 2.4}, {"atom": "O85", "spin": 0.15, "from_the_added_atom_angstrom": 2.1, "bonds": "Hf at 2.00, Hf at 2.06, Rh at 2.07 Å"}, {"atom": "O69", "spin": 0.14, "from_the_added_atom_angstrom": 2.1, "bonds": "Hf at 2.01, Rh at 2.10, Hf at 2.16 Å"}, {"atom": "O91", "spin": 0.11, "from_the_added_atom_angstrom": 2.2, "bonds": "Hf at 2.06, Hf at 2.09, Rh at 2.18 Å"}], "other_minima": [{"uncorrected_energy_over_this_in_hse06_ev": 0.19, "unpaired_electrons": 3}], "unpaired_electrons_tried_in_either_method": [1, 3], "starts": {"HSE06": 2, "r²SCAN": 16}, "largest_force_ev_per_angstrom": 0.035, "relaxed_positions_of_atoms_that_moved_over_0.15_angstrom": {"Hf2": [6.72, 8.07, 0.95], "Hf3": [5.32, 9.68, 4.2], "Hf4": [5.56, 4.59, 1.41], "Hf5": [9.0, 2.35, 6.86], "Hf7": [10.9, 1.62, 3.61], "Hf8": [10.14, 9.46, 1.39], "Hf10": [4.3, 0.51, 7.58], "Hf11": [0.82, 5.42, 3.88], "Hf14": [6.76, 1.74, 9.4], "Hf17": [2.42, 2.65, 1.62], "Hf18": [3.97, 3.61, 9.51], "Hf19": [9.16, 1.52, 1.19], "Hf20": [5.16, 0.71, 1.49], "Hf21": [7.68, 10.46, 6.38], "Hf22": [1.02, 5.63, 0.7], "Hf24": [1.68, 9.08, 3.91], "Hf26": [1.29, 0.51, 6.81], "Hf27": [9.12, 7.46, 9.59], "Hf28": [3.39, 3.18, 5.06], "Hf29": [8.74, 8.11, 4.07], "Hf30": [7.01, 1.92, 3.86], "Hf34": [1.36, 1.9, 9.75], "Hf35": [5.97, 6.86, 8.11], "O36": [5.85, 9.9, 0.62], "O39": [11.19, 2.1, 1.67], "O40": [2.11, 3.59, 8.58], "O41": [7.77, 1.01, 5.51], "O42": [10.05, 11.36, 2.48], "O44": [9.02, 2.55, 3.2], "O46": [2.24, 6.95, 3.91], "O47": [0.96, 9.97, 7.68], "O48": [4.6, 2.78, 1.91], "O51": [3.31, 10.38, 6.37], "O52": [2.45, 0.81, 8.47], "O54": [5.39, -0.3, 6.07], "O55": [1.9, 4.59, 2.37], "O56": [1.18, 3.62, 0.12], "O57": [6.31, 0.04, 8.35], "O58": [2.63, 6.95, 1.22], "O60": [8.37, 8.53, 2.12], "O62": [7.2, 1.38, 1.88], "O63": [10.08, 4.22, 7.11], "O64": [2.17, 2.31, 3.72], "O66": [9.94, 9.06, 8.64], "O67": [1.71, 5.84, 9.99], "O68": [9.92, 10.81, -0.04], "O69": [3.15, 0.62, 1.54], "O71": [7.84, 3.71, 5.6], "O72": [9.92, 5.39, 9.93], "O73": [3.14, 2.11, 10.66], "O74": [8.64, 0.47, 7.75], "O75": [9.35, 9.32, 5.8], "O77": [4.46, 10.13, 8.68], "O79": [1.44, 10.93, 4.57], "O80": [3.56, 9.27, 3.24], "O82": [3.92, 4.8, 0.21], "O83": [5.75, 0.54, 10.68], "O84": [5.84, 8.32, 2.74], "O85": [1.37, 9.41, 1.89], "O89": [6.94, 8.65, 7.92], "O90": [10.53, 7.86, 0.12], "O91": [2.65, 8.46, 9.87], "O92": [4.58, 7.57, 4.85], "O93": [7.19, 9.14, 4.79], "O95": [0.78, 0.16, 10.53], "O96": [4.45, 4.95, 5.97], "O98": [8.0, 8.89, -0.51], "O100": [-0.19, 8.39, 3.56], "O101": [1.54, 6.46, 7.42], "O102": [5.56, 0.24, 3.47], "O103": [2.06, 4.73, 5.33], "O104": [8.82, 3.37, 11.88], "O107": [10.23, 6.96, 5.16], "Rh108": [2.18, -1.0, 0.64]}}, {"charge": "−3", "unpaired_electrons": 0, "carriers": "on or beside the defect", "lowest_of_the_charges_tried_at_fermi_levels": "above 3.41 eV", "formation_energy_in_r2scan_ev": 16.52, "correction_included_in_hse06_ev": 1.09, "bonds_of_the_added_Rh": "O at 2.01, O at 2.03, O at 2.05, O at 2.10 Å", "unpaired_electrons_tried_in_either_method": [0, 2, 4], "starts": {"HSE06": 1, "r²SCAN": 17}, "largest_force_ev_per_angstrom": 0.016, "relaxed_positions_of_atoms_that_moved_over_0.15_angstrom": {"Hf5": [9.25, 2.6, 7.03], "Hf6": [10.04, -0.1, 9.24], "Hf7": [9.8, 0.61, 3.91], "Hf13": [2.79, 9.31, 8.21], "Hf15": [8.88, 4.48, 2.61], "Hf16": [0.83, 4.91, 8.7], "Hf17": [2.77, 3.15, 1.44], "Hf20": [4.93, 0.87, 1.18], "Hf22": [0.95, 6.43, 0.95], "Hf25": [3.6, 6.65, 10.54], "Hf34": [1.65, 1.54, 9.86], "O37": [5.3, 6.66, 1.07], "O39": [10.79, 1.18, 2.28], "O41": [7.89, 0.72, 4.9], "O42": [8.83, 11.07, 2.05], "O43": [10.43, 1.71, 5.62], "O49": [7.63, 5.42, 1.12], "O52": [2.48, 0.6, 8.18], "O55": [1.99, 4.98, 1.97], "O56": [1.31, 3.16, 0.1], "O58": [2.86, 7.29, 1.21], "O62": [6.91, 1.72, 1.55], "O65": [2.97, 1.73, 6.07], "O66": [9.87, 9.15, 8.58], "O67": [1.71, 5.77, 10.28], "O68": [10.44, 10.77, -0.05], "O69": [2.87, 1.05, 1.55], "O70": [9.57, 6.79, 7.57], "O72": [9.91, 5.31, 9.79], "O75": [9.16, 9.34, 5.91], "O77": [4.5, 10.15, 8.63], "O79": [1.26, 10.67, 4.48], "O82": [4.01, 4.63, 0.3], "O85": [0.7, 8.14, 2.07], "O90": [10.13, 7.85, -0.12], "O91": [2.65, 8.17, 9.71], "O94": [10.73, 1.78, 8.39], "O95": [1.32, -0.56, 10.0], "O97": [8.86, 12.18, 9.93], "O100": [-0.69, 9.22, 3.72], "O102": [5.29, 0.3, 3.19], "O105": [10.36, 5.87, 2.14], "O106": [8.13, 3.24, 8.68], "O107": [10.16, 7.17, 5.08], "Rh108": [1.07, 0.21, 0.86]}}]}